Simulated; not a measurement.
{"formula": "Sc2Co5GeB2", "space_group": "P4/mbm", "property": "electric field gradients and quadrupole couplings", "method": {"name": "r²SCAN", "program": "dft", "known_error": "In our tests on 74 crystals, none a known magnet or with a U, 83 quadrupole couplings lay typically 10% from the measured ones, but small ones can be far off, and in four salts with nearly degenerate d orbitals Fe's Mössbauer splittings were mostly 1.6 to 3 times too large."}, "notes": ["The gradients are for atoms at rest. Vzz is the tensor's principal value of largest size. A coupling is the size of eQVzz/h, for the isotope's tabulated quadrupole moment Q (Stone, IAEA, INDC(NDS)-0833, 2021). A site's number counts its element's sites in the structure's order.", "At Sc, Co1, Co2 and Ge, a coarser mesh of k-points may change the gradient by up to a quarter, or by 0.04 × 10²¹ V/m² where it is small.", "The gradients are those of the magnetic state, whose order, uneven filling of the orbitals or slight distortion can give a site a gradient or an asymmetry that the structure's symmetry forbids. Where it makes a site's atoms differ, the largest is given. An NQR line leaves out the hyperfine field of that order, which would split it.", "The remaining notes are on the crystal's structure and ground state.", "r²SCAN puts the magnetic metals Cr, Fe and Co too low in energy beside many of their compounds, so one that has been made can seem unstable, most of all where that element is among its competing phases."], "caution": "Some of these results are doubtful; see the notes after them.", "structure": {"cell": {"a": 8.676, "c": 2.931}, "sites": [["Sc", "4g", 0.1759, 0.6759, 0], ["Co", "2c", 0, 0.5, 0.5], ["Co", "8j", 0.069, 0.2204, 0.5], ["Ge", "2a", 0, 0, 0], ["B", "4g", 0.3795, 0.8795, 0]], "relaxed_in": "r²SCAN", "starting_structure": "a calculated one from the Alexandria database"}, "values": {"sites": {"Sc": {"Vzz_1e21_V_per_m2": -2.76, "asymmetry": 0.03, "isotope": "45Sc", "quadrupole_coupling_size_MHz": 14.7, "highest_NQR_line_MHz": 3.14}, "Co1": {"Vzz_1e21_V_per_m2": 4.52, "asymmetry": 0.5, "isotope": "59Co", "quadrupole_coupling_size_MHz": 45.9, "highest_NQR_line_MHz": 9.58}, "Co2": {"Vzz_1e21_V_per_m2": 2.5, "asymmetry": 0.62, "isotope": "59Co", "quadrupole_coupling_size_MHz": 25.4, "highest_NQR_line_MHz": 5.23}, "Ge": {"Vzz_1e21_V_per_m2": 7.74, "asymmetry": 0.0, "isotope": "73Ge", "quadrupole_coupling_size_MHz": 36.7, "highest_NQR_line_MHz": 6.11}, "B": {"Vzz_1e21_V_per_m2": 0.17, "asymmetry": 0.99, "isotope": "11B", "quadrupole_coupling_size_MHz": 0.169, "highest_NQR_line_MHz": 0.097}}}, "ground_state": {"method": "r²SCAN", "program": "dft", "energy_above_hull_meV_per_atom": 22, "magnetic_order": "ferromagnetic"}, "notes_on_the_results": {"notes": ["By Löwdin's projections, B's p orbital along the axis of Vzz holds 0.95 electrons, and the two across it 0.95 each on average. These counts move charge from anions to cations, so they compare only between sites with like neighbours, and to about 0.03 electron. In our tests an imbalance of under 0.2 electron followed the gradient poorly.", "Where the asymmetry is near 1, Vzz's sign and axis say little.", "The remaining notes are on the crystal's structure and ground state.", "DFT often gives a metal weak moments that the real one lacks, so this one's may not be real."]}, "run_times": {"this_property": ["r²SCAN single point with electric field gradients, 2 runs (20 atoms, spin-polarised): 57 s (384 k-points) and 72 s (832 k-points) on 16 vCPUs (AMD EPYC).", "r²SCAN single point (20 atoms, 384 k-points, spin-polarised): 85 s on 16 vCPUs (Intel Xeon).", "Together these used 57 vCPU-minutes."]}}